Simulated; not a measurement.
{"formula": "EuMnOS", "space_group": "P6_3mc", "property": "band gap and magnetic moments under pressure", "method": {"name": "r²SCAN, from cells of slightly less and more volume with the shape and atoms relaxed, at 0 K", "program": "dft", "known_error": "In our tests of r²SCAN on nine mostly stiff crystals without moments, the gap's dE/d ln V was on average 1.0 eV from the measured one and its dE/dP 7 meV per GPa, though a soft crystal's error per GPa can be many times that, and those tests say nothing of a magnet's slopes."}, "notes": ["The remaining notes are on the crystal's structure and ground state.", "r²SCAN can make the volume of a compound of divalent Eu 5% too small.", "r²SCAN puts europium's filled 4f states too high, so the real gap may be much wider than r²SCAN's.", "r²SCAN can choose the wrong magnetic order, or give one to a crystal that really has none."], "caution": "Some of these results are doubtful; see the notes after them.", "structure": {"cell": {"a": 3.913, "c": 11.362}, "sites": [["Eu", "2b", "1/3", "2/3", 0], ["Mn", "2a", 0, 0, 0.2365], ["O", "2a", 0, 0, 0.0662], ["S", "2b", "1/3", "2/3", 0.3135]], "relaxed_in": "r²SCAN", "starting_structure": "a calculated one from the Alexandria database"}, "values": {"gap_slope_with_pressure_meV_per_GPa": -11.0, "gap_slope_with_log_volume_eV": 0.73, "least_direct_gap_slope_with_log_volume_eV": 0.61, "log_moment_slope_with_log_volume": 0.16, "hydrostatic_bulk_modulus_GPa": 66.4}, "ground_state": {"method": "r²SCAN", "program": "dft", "energy_above_hull_meV_per_atom": 0, "band_gap_eV": 0.34, "magnetic_order": "antiferromagnetic", "kind_of_order_is_decided_in_this_method": false}, "notes_on_the_results": {"notes": ["With 1% less and more volume (steps of 0.01 in ln V), and the shape and atoms relaxed, in the same magnetic order, the pressure changes by +0.68 and −0.65 GPa, which is a bulk modulus of 66.4 GPa. Each 1% of volume changes a by 0.23% and c by 0.53%.", "The r²SCAN gap changes by −7 meV when squeezed and by +8 meV when stretched, so dE/d ln V is 0.73 eV and dE/dP is −11.0 meV per GPa.", "The least direct gap changes by −6 meV when squeezed and by +6 meV when stretched, so its dE/d ln V is 0.61 eV and its dE/dP is −9.1 meV per GPa.", "The integral of the spin density's size, which is 2.88 μB per atom, changes by −0.17% when squeezed and by +0.16% when stretched, so d ln m/d ln V is 0.16.", "A slope of under 1 eV in the volume is within the method's error, so even its sign is unsure.", "The remaining notes are on the crystal's structure and ground state.", "The magnetic order is undecided, since the states that were compared may fill their orbitals differently.", "In its magnetic order, a distortion shifts atoms by up to 0.03 Å, which is averaged out in the structure that is given."]}, "run_times": {"this_property": ["r²SCAN relaxation in a fixed cell, 8 runs (16 atoms, 120 k-points, spin-polarised): from 49 s (1 step) to 2.5 min (5 steps) on 16 vCPUs (Intel Xeon), summing to 10 min.", "r²SCAN single point with band energies, 3 runs (16 atoms, 120 k-points, bands at 40 k-points, spin-polarised): 29 to 60 s each on 16 vCPUs (Intel Xeon), summing to 2.1 min.", "Together these used 3.3 vCPU-hours."]}}